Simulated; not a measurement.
{"formula": "Rb2Cr2US6", "space_group": "C2/m", "property": "magnetic ordering temperature, exchange couplings and magnons", "method": {"name": "r²SCAN+rVV10 fit to collinear orders' energies, with a classical Monte Carlo", "program": "The DFT code and UppASD 6.0.2", "known_error": "On insulators in our tests, it came within a quarter of the measured ordering temperature for 8 of 17, and was mostly too high."}, "notes": ["These values belong to the calculated collinear order, which may well not be the real one, and another order would have others.", "The couplings are from the energies of collinear orders, with the relaxed crystal held. 20 runs were made, in cells of up to 22 atoms. The k-meshes have 36 to 80 points.", "The Curie–Weiss temperature is much rougher than an ordering temperature, and can have the wrong sign where couplings compete.", "For Cr, Mn, Fe and Ni, r²SCAN's couplings are about 1.2 to 2.2 times too strong (judging by Alaei et al., arXiv:2504.15764). Classical spins order too low, which partly hides that in the temperature.", "The remaining notes are on the crystal's structure and ground state.", "A partly filled 5f shell has several states in r²SCAN, and a calculation can end in one that is up to 0.1 eV per atom above the lowest, with another gap and another ranking of the magnetic orders.", "The ground state's moments on uranium are the spins alone, without the orbital moments that spin–orbit coupling brings. The real moments on uranium, and their order, may be quite different, or they may vanish.", "r²SCAN puts the filled 5f levels of uranium too high and the empty ones too low, so the real gap may be much wider than r²SCAN's.", "The ground state's two gaps alone don't show whether spin–orbit coupling has inverted the bands.", "r²SCAN+rVV10 can choose the wrong magnetic order, or give one to a crystal that really has none."], "caution": "Some of these results are doubtful; see the notes after them.", "values": {"curie_temperature_K": null}, "structure": {"cell": {"a": 6.288, "b": 11.134, "c": 8.019, "beta": 104.55}, "sites": [["Rb", "4g", 0, 0.1612, 0], ["Cr", "4h", 0, 0.3335, 0.5], ["U", "2c", 0, 0, 0.5], ["S", "4i", 0.3066, 0, 0.3204], ["S", "8j", 0.2353, 0.1808, 0.6767]], "relaxed_in": "r²SCAN+rVV10", "starting_structure": "a calculated one from the Alexandria database"}, "ground_state": {"method": "r²SCAN+rVV10", "program": "dft", "energy_above_hull_meV_per_atom": 25, "magnetic_order": "ferromagnetic", "kind_of_order_is_decided_in_this_method": false}, "notes_on_the_results": {"notes": ["The fit is too poor for any of the figures below to be given as a value. Such a misfit comes from couplings of more than two spins, from orbitals that are filled differently in different orders, or from longer couplings than could be fitted.", "They are fitted to E = −Σ J e·e over pairs of unit vectors, so a positive J favours parallel spins. There are 8 couplings, out to 8.0 Å, which take in those of longer bonds. Of the couplings, 5 are too small to tell from none, and taken as none. The fit has no separate term for 5 bonds within that reach, the shortest at 6.39 Å, so their couplings are either missing or taken in by others. The fit misses the energies by 4.5 meV per spin, where those energies span 61 meV per spin. The spins are Cr 3.0 and U 2.0 μB, by the orders' net moments. Spin–orbit coupling is left out, and the functional describes the f moments of U badly, so what follows may be far from the truth.", "The chief couplings in meV, each with the first atom's number of such neighbours: Cr–U +15.7 (2 at 3.65 Å), +10.5 (1 at 3.71 Å); Cr–Cr +8.0 (1 at 3.71 Å).", "All of one atom's couplings add up to: Cr +49.8, U +83.6 meV.", "In the model this order is stable against every small turn, so no spiral, canting or other order lies lower.", "In a classical Monte Carlo (UppASD) it orders at 107 K, against 245 K in mean field. In one direction its order has next to no stiffness, since its layers or chains are hardly coupled or since couplings cancel, and a lone layer or chain of such spins never quite orders. So the Monte Carlo's figure is only an estimate: the temperature at which the order spreads across the finite sample that was simulated, or across one of its layers. Whether and where the real crystal orders would depend on its anisotropy and on quantum fluctuations, which are left out. The Curie–Weiss temperature is +202 K for these classical spins.", "Magnons, by UppASD's linear spin-wave theory without anisotropy: their band is 112 meV wide, and some spins twist almost freely, at least in one direction, so no stiffness is given for the long waves.", "With the same couplings, quantum spins that all had one S would have mean-field and Curie–Weiss temperatures (S + 1)/S times as large as these classical ones. But the model's moments differ in size, and if the real spins do too, no such factor holds.", "The remaining notes are on the crystal's structure and ground state.", "The magnetic order is undecided, since the lowest states are too close to rank with confidence."]}, "run_times": {"this_property": ["r²SCAN+rVV10 single point, 20 runs (spin-polarised): from 14 s (11 atoms, 80 k-points) to 77 s (22 atoms, 45 k-points) on 16 vCPUs, summing to 12 min.", "UppASD, classical Heisenberg Monte Carlo temperature scan with the model's ground state and spin waves (3 spins and 7 couplings per cell, supercells of some thousands of spins): 37 s on 16 vCPUs (AMD EPYC).", "Together these used 3.3 vCPU-hours."]}}